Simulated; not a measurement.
{"formula": "CePd2Si2", "space_group": "I4/mmm", "property": "dilute substitutional solute", "of": {"solute": "La"}, "method": {"name": "r²SCAN supercell, relaxed in a fixed cell and corrected for its strain", "program": "dft", "known_error": "In pure non-magnetic metals, plain r²SCAN missed 22 measured heats of solution by 0.13 eV on average and up to 0.5, 32 changes of volume by 0.6 Å³ and up to 3.8, with transition metals' the worst, and 18 bindings with a vacancy by 0.07 eV and up to 0.2, and all three heats at saturation were 0.3 to 0.7 eV too high; no compound was checked; no magnet was checked in this functional."}, "notes": ["One atom of La took the place of one of Ce or Si or Pd in an antiferromagnetic supercell of 60 atoms that repeats every 9.9 Å, and the atoms were relaxed in the fixed cell. Each of three unlike sites was calculated.", "The remaining notes are on the crystal's structure and ground state.", "r²SCAN leaves the 4f electron of trivalent Ce at the Fermi level, which can make an insulator a metal. A partly filled 4f shell has several states in r²SCAN, and a calculation can end in one that is up to 0.1 eV per atom above the lowest.", "r²SCAN can give a metal moments that are too large, or that the real one lacks, and can choose the wrong order."], "caution": "Some of these results are doubtful; see the notes after them.", "structure": {"cell": {"a": 4.232, "c": 9.909}, "sites": [["Ce", "2a", 0, 0, 0], ["Pd", "4d", 0, 0.5, 0.25], ["Si", "4e", 0, 0, 0.3809]], "relaxed_in": "r²SCAN", "starting_structure": "a calculated one from the Materials Project"}, "values": {"replaces": "Ce", "heat_of_solution_from_its_element_eV": -2.66, "chemical_potential_of_the_replaced_atom_for_that_heat_from_its_element_eV": -2.6, "heat_of_solution_at_saturation_eV": 0.01, "change_of_volume_Å3_per_solute_atom": 2.5}, "ground_state": {"method": "r²SCAN", "program": "dft", "energy_above_hull_meV_per_atom": 0, "magnetic_order": "antiferromagnetic"}, "notes_on_the_results": {"notes": ["Those differ slightly, which adds to the error of any difference between the runs, and can by itself fail a check.", "Its heat of solution on Ce is −2.66 eV, counted from double hcp La (space group P6_3/mmc), so dissolving it gives off heat. That is for the growth of the host that favours the solute most, with a chemical potential, counted from the element at 0 K, of −2.60 eV for Ce, in equilibrium with solid Ce₂Pd₃Si₅ from the Materials Project and solid Pd₂Si from the Materials Project. The heat would be 0.94 eV on Si and 1.29 eV on Pd, in the growth that favours each. So those differences needn't be site preferences. The La prefers the site of Ce to that of Pd by 4.13 eV where the host is grown poorest in Ce, the site of Ce to that of Si by 2.01 eV where it is poorest in Si, and the site of Ce to that of Pd by 3.19 eV where it is poorest in Pd. At saturation the heat on Ce is 0.01 eV, with chemical potentials, counted from the elements at 0 K, of −2.66 eV for La and −2.59 eV for Ce, in equilibrium with solid LaCePd₄Si₄ from the Materials Project. With little or no cost even then, it may dissolve far beyond the dilute limit, or form a compound that isn't listed.", "With the La on Ce, relaxing moves the nearest atoms: 10 Si by 0.01 Å outwards; 8 Pd by 0.01 Å outwards. The La stays on the site, and as nearest neighbours has 10 Si at 3.23 to 3.77 Å and 8 Pd at 3.27 Å. By the cell's stress and the host's bulk modulus, each atom of La would swell the crystal by 2.5 Å³, or 14% of a mean atom's volume. The La itself has next to no moment. The cell has a net moment of 0.88 μB.", "On Si the La would change the volume by +26.5 Å³, ends 0.60 Å off the site, and has 4 Pd at 2.72 Å and 1 Si at 2.98 Å. On Pd it would change the volume by +21.5 Å³, and has 4 Si at 2.80 Å, 4 Pd at 3.03 to 3.07 Å and 4 Ce at 3.31 Å.", "No site between the atoms was calculated. Each cell was relaxed again after the La had been pushed 0.3 Å off its place, so that no symmetry could hold it. That gained no more than 0.02 eV. A lower form may still have been missed. Zero-point motion and the entropy of vibrations are left out.", "The remaining notes are on the crystal's structure and ground state.", "Learned potentials relaxed some other structures of this formula and put them higher, and DFT didn't calculate them, so one may still be lower."]}, "run_times": {"this_property": ["Choice of a supercell: 2 s on 16 vCPUs (AMD EPYC).", "r²SCAN single point, 6 runs (spin-polarised): from 19 s (10 atoms, 864 k-points) to 33 min (60 atoms, 144 k-points) on 16 vCPUs, summing to 54 min.", "r²SCAN relaxation in a fixed cell, 9 runs (60 atoms, 3×3×3 k-mesh, spin-polarised): from 72 s (4 steps) to 10 min (6 steps) on 16 vCPUs, summing to 32 min.", "r²SCAN single point, with its SCF unconverged (60 atoms, 144 k-points, spin-polarised): 3.5 h on 32 vCPUs (Intel Xeon).", "r²SCAN single point, out of memory (60 atoms, 144 k-points, spin-polarised): 4 s on 32 vCPUs (Intel Xeon).", "r²SCAN single point (60 atoms, 144 k-points, spin-polarised): 3.0 h on 32 vCPUs (Intel Xeon).", "r²SCAN relaxation in a fixed cell, with its SCF unconverged (60 atoms, 3×3×3 k-mesh, spin-polarised): 31 min on 16 vCPUs (Intel Xeon).", "r²SCAN relaxation in a fixed cell (60 atoms, 3×3×3 k-mesh, spin-polarised, 8 steps): 2.0 h on 32 vCPUs (Intel Xeon).", "Together these used 305 vCPU-hours.", "Its runs, timed or not, include those on the perfect crystal, but not any shared ones behind its elements' energies and its competing phases."]}}